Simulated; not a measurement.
{"formula": "Ba3La3MgSe8", "space_group": "R-3m", "property": "optical response and colour of a metal", "method": {"name": "r²SCAN+rVV10", "program": "dft", "known_error": "In our tests on 21 metals, its reflectance near 633 nm missed the measured one by 4 percentage points in the median, but by 19 to 28 in copper, TiN and AuAl₂, and in an earlier test by 38 in VN."}, "notes": ["The spectrum is that of independent particles, without local fields or spin–orbit coupling. The free electrons' damping isn't calculated, but taken as 0.1 eV. The transitions between bands are smeared by 0.1 eV, and their lifetimes, which would smooth peaks and dips, are left out.", "A reflectance is a flat surface's at normal incidence, and the colour is that of its mirror reflection in daylight. They and ε are means over polarisations. The film is free-standing and has that mean ε, and the sunlight is AM1.5G. The sphere is far smaller than the wavelength, and a value for a range is a mean over photon energy.", "r²SCAN+rVV10 misplaces the f levels of La, so the transitions from or to them are unreliable.", "The lowest plasmon is taken as the first energy at which ε₁ rises through zero with an ε₂ under 2, or under 5 if that zero is sharp. The strongest peak of energy loss can lie far higher."], "values": {"unscreened_plasma_energy_of_free_electrons_eV": 2.05, "polarisation_of_plasmon_and_onset": "none, as they are those of the mean ε", "lowest_plasmon_eV": 0.88, "interband_onset_eV": null, "width_of_clear_window_above_plasmon_eV": 1.86, "reflectance_percent": {"450 nm": 21, "550 nm": 16, "633 nm": 15, "650 nm": 15}, "permittivity_at_633_nm": {"ε1": 4.9, "ε2": 0.92}, "interband_ε2": {"0.5 eV": 0.49, "0.75 eV": 0.1, "1 eV": 0.11, "1.25 eV": 0.49, "1.5 eV": 0.46, "2 eV": 0.79, "3 eV": 1.3, "5 eV": 6.0}, "colour_CIELAB": {"L*": 47, "a*": 0, "b*": -9, "C*": 9}, "sunlight_absorbed_by_an_opaque_piece_percent": 80, "daylight_through_a_10_nm_film_percent": 90, "width_of_hyperbolic_range_eV": 0.0, "absorption_of_a_small_sphere_in_water_um2_per_um3": {"400 to 700 nm": 2.1, "700 to 1350 nm": 1.8}, "mean_interband_ε2_from_800_to_2500_nm": 0.29}, "structure": {"cell": {"a": 8.681, "c": 22.476}, "sites": [["Ba", "9d", 0.5, 0, 0.5], ["La", "9e", 0.5, 0, 0], ["Mg", "3a", 0, 0, 0], ["Se", "6c", 0, 0, 0.257], ["Se", "18h", 0.1589, 0.8411, 0.0709]], "relaxed_in": "r²SCAN+rVV10", "starting_structure": "a calculated one from the Alexandria database"}, "ground_state": {"method": "r²SCAN+rVV10", "program": "dft", "energy_above_hull_meV_per_atom": 91, "magnetic_order": "none"}, "notes_on_the_results": {"notes": ["The free electrons' plasma energy is 2.05 eV (2.0 across c and 2.1 along c). With the transitions between bands, the lowest plasmon lies at 0.88 eV, where the mean ε₁ rises through zero and ε₂, with the free electrons' part, is 0.70. By axis, the lowest plasmons are: 0.87 eV across c and 0.89 eV along c.", "Up to 8 eV, the mean ε₂ of the transitions between bands has local peaks of 0.67 at 1.4 eV, 0.89 at 1.9 eV, 5.9 at 4.1 eV and 9.1 at 6.1 eV. It is already over 1 at 0.3 eV, the lowest energy that is looked at, so no onset is given. But it falls under 1 higher up. Counting only energies below 5 eV, it stays there longest from 0.44 eV, and that stretch ends at 2.73 eV. It stays under 1 from the plasmon up to 2.73 eV, which is a clear window of 1.86 eV.", "Between 0.5 and 5 eV, a small sphere of it in water absorbs with its most prominent peak at 0.71 eV, where its cross-section for each volume is 58 μm² per μm³ and ε is −3.4 + 1.2i. The sphere's plasmon needs ε₁ near −3.5 and a small ε₂.", "From 6.49 eV to 6.63 eV, ε₁ is negative for one polarisation and positive for another. But to count as hyperbolic it has to be larger in size than ε₂ in both, and no such range is 0.05 eV wide. Within that stretch it comes nearest at 6.56 eV, where ε is −0.33 + 7.6i across c and 0.32 + 8.1i along c.", "The remaining notes are on the crystal's structure and ground state.", "The ground state's Fermi level lies about 0.5 eV above a gap of about 1.7 eV, with 1 electron between them for every 15 atoms."]}, "run_times": {"this_property": ["r²SCAN+rVV10 single point with independent-particle optics (15 atoms, 5×5×5 k-mesh, 285 bands, k·p interpolation between the k-points): 2.0 min on 16 vCPUs (Intel Xeon)."]}}